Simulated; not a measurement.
{"formula": "AgScP2Se6", "space_group": "P-31c", "property": "dielectric response", "method": {"name": "r²SCAN perturbation theory for the field, and r²SCAN+rVV10 finite displacements for the vibrations, at 0 K", "program": "dft"}, "notes": ["The indices and the reflectance, at normal incidence, hold well below the gap and above the vibrations, and the polarisability is by Clausius and Mossotti's relation. A single permittivity is a mean over directions, and the single index and the reflectance follow from the mean electronic permittivity. The principal indices are listed lowest first, and the birefringence is their spread.", "Tensors have x along a and y in the plane of a and b, and a Born tensor is that of the atom at its site's listed position, with a row for each direction of the field.", "The listed frequencies are harmonic, at Γ and transverse, with each degenerate set given once. Stability away from Γ wasn't calculated.", "The remaining notes are on the crystal's structure and ground state.", "r²SCAN+rVV10 puts Cu's and Ag's filled d levels too high, so such a compound's gap is typically 0.6 to 1.1 eV too narrow, and can close."], "structure": {"cell": {"a": 6.465, "c": 13.42}, "sites": [["Ag", "2c", "1/3", "2/3", 0.25], ["Sc", "2a", 0, 0, 0.25], ["P", "4f", "1/3", "2/3", 0.6668], ["Se", "12i", 0.0212, 0.3308, 0.6194]], "relaxed_in": "r²SCAN+rVV10", "starting_structure": "a calculated one from the Materials Project"}, "values": {"static_permittivity": 11.9, "electronic_permittivity": 7.61, "ionic_permittivity": 4.24, "refractive_index": 2.76, "principal_refractive_indices": [2.344, 2.945, 2.945], "birefringence": 0.6, "reflectance_below_the_gap": 0.219, "electronic_polarisability_Å3_per_formula_unit": 39.9, "static_permittivity_tensor": [[14.7, 0, 0], [0, 14.7, 0], [0, 0, 6.23]], "electronic_permittivity_tensor": [[8.67, 0, 0], [0, 8.67, 0], [0, 0, 5.5]], "born_charges_e": [{"site": "Ag", "mean": 1.35, "tensor": [[1.59, 0, 0], [0, 1.59, 0], [0, 0, 0.85]]}, {"site": "Sc", "mean": 3.08, "tensor": [[3.66, 0, 0], [0, 3.66, 0], [0, 0, 1.9]]}, {"site": "P", "mean": 1.98, "tensor": [[2.79, -0.57, 0], [0.57, 2.79, 0], [0, 0, 0.36]]}, {"site": "Se", "mean": -1.4, "tensor": [[-1.35, 0.02, -0.04], [0.02, -2.26, 0.36], [-0.05, 0.08, -0.58]]}], "infrared_active_frequencies_cm-1": [32, 35, 76, 84, 114, 118, 145, 148, 159, 225, 259, 323, 435, 444], "permittivity_that_each_adds": [0.09, 1.69, 0.04, 0.06, 0.03, 0.56, 0.0, 0.0, 0.04, 1.24, 0.04, 0.05, 0.37, 0.03], "other_optical_frequencies_cm-1": [23, 31, 37, 45, 77, 89, 105, 107, 115, 118, 145, 145, 151, 155, 160, 218, 219, 227, 262, 326, 436, 443, 483, 484], "highest_polar_longitudinal_frequency_cm-1": 453}, "ground_state": {"method": "r²SCAN+rVV10", "program": "dft", "energy_above_hull_meV_per_atom": 0, "magnetic_order": "none"}, "notes_on_the_results": {"notes": ["Of the 4.24 that the ions add to the mean permittivity, 1.69 comes from the vibration at 35 cm⁻¹ (kinetic energy 79% Ag and 16% Se), 1.24 from that at 225 cm⁻¹ (75% Sc and 24% Se) and 0.56 from that at 118 cm⁻¹ (94% Se). The polar vibrations' mean frequency, weighted by what each adds and taken over inverse squares, is 53 cm⁻¹.", "The lowest optical vibration's kinetic energy is 46% Se and 44% Ag, and the highest one's 96% P.", "The structure's symmetry forbids piezoelectricity."], "on_the_method": {"known_error": "In our tests against measurements, in r²SCAN, electronic permittivities over 5, in transition metals' compounds, were typically 16% too high (12 crystals), and static ones under 20 in those compounds were 13% off (10, mostly measured at room temperature)."}}, "run_times": {"this_property": ["r²SCAN+rVV10 finite-difference Γ-point phonons with their ground state (20 atoms, 48 k-points): 2.5 min on 16 vCPUs (AMD EPYC).", "r²SCAN DFPT permittivity and Born charges with their ground state (20 atoms, 48 k-points, further k-points of its own for the field's response): 80 s on 16 vCPUs (AMD EPYC).", "Together these used 62 vCPU-minutes."]}}